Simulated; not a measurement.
{"formula": "Ca2ZnBiSb", "space_group": "Cmc2_1", "property": "spin–orbit splittings at the band edges", "method": {"name": "r²SCAN with spin–orbit coupling", "program": "dft", "known_error": "In our tests on 11 semiconductors with no atom heavier than tellurium, r²SCAN's split-off energies were typically 5% under the measured ones (in Carrier and Wei, arXiv:cond-mat/0403409), while its gaps are usually too narrow, and its spin splittings have had only one test against measurement (Sakano et al., arXiv:1205.3005)."}, "notes": ["The bands, and so the gap, were made self-consistent with spin–orbit coupling, with no atom moved.", "The remaining notes are on the crystal's structure and ground state.", "Without spin–orbit coupling, the gap in r²SCAN+rVV10 of a compound of Pb, Bi or Po can be far wider than the real one, as it is in PbTe and Bi₂Te₃.", "With spin–orbit coupling a gap in r²SCAN+rVV10 is usually too narrow, so it needn't be nearer the real one than the gap without."], "values": {"r²SCAN_gap_without_the_coupling_eV": 0.32, "r²SCAN_gap_with_the_coupling_eV": 0.0}, "structure": {"cell": {"a": 4.579, "b": 17.199, "c": 7.186}, "sites": [["Ca", "4a", 0, 0.0167, 0], ["Ca", "4a", 0, 0.1993, 0.2861], ["Zn", "4a", 0, 0.4101, 0.16], ["Bi", "4a", 0, 0.1705, 0.7607], ["Sb", "4a", 0, 0.4324, 0.779]], "relaxed_in": "r²SCAN+rVV10", "starting_structure": "a calculated one from the Open Quantum Materials Database"}, "ground_state": {"method": "r²SCAN+rVV10", "program": "dft", "energy_above_hull_meV_per_atom": 0, "magnetic_order": "none"}, "notes_on_the_results": {"notes": ["With the coupling any gap is under 0.05 eV in this functional, so there are no band edges to tell of.", "HSE06 with the coupling keeps a gap, of 0.06 eV."]}, "run_times": {"this_property": ["r²SCAN single point, 2 runs (10 atoms): 18 s (36 k-points) and 25 s (160 k-points) on 4 vCPUs (AMD EPYC).", "r²SCAN single point with band energies (10 atoms, 120 k-points, bands at 83 k-points): 15 s on 16 vCPUs (AMD EPYC).", "r²SCAN single point with band energies (10 atoms, 120 k-points, bands at 8 k-points): 26 s on 4 vCPUs (AMD EPYC).", "r²SCAN+SOC single point with band energies (10 atoms, 48 k-points, with a search for the band edges over many further k-points): 61 s on 16 vCPUs (AMD EPYC).", "Together these used 25 vCPU-minutes."]}}